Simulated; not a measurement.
{"formula": "BaLa2Si6", "space_group": "P6/mmm", "property": "Bader charges", "method": {"name": "r²SCAN, with Bader's analysis of the density", "program": "our DFT code", "known_error": "In our tests on over 100 crystals, our DFT code's and VASP's mean charges of an element differed by 0.01 e in the median, and by about 0.3 e at most, in perchlorates, where our DFT code's match a calculation with all the electrons."}, "notes": ["A Bader charge is not an oxidation state: in a salt it's usually smaller, and in an alloy it also counts how the atoms share the space.", "Our own script averages the atoms' charges, and gives any maximum of the density on a bond between two like atoms of a non-metal or metalloid to those atoms.", "Electrons between the atoms, as in an electride, count as an atom's unless the density has a maximum there."], "values": {"mean_charges_e": {"Ba": 1.11, "La": 1.42, "Si": -0.66}, "mean_basin_volumes_Å3": {"Ba": 24.7, "La": 23.6, "Si": 22.2}}, "structure": {"cell": {"a": 7.179, "c": 4.6}, "sites": [["Ba", "1a", 0, 0, 0], ["La", "2c", "1/3", "2/3", 0], ["Si", "6k", 0.3377, 0, 0.5]], "relaxed_in": "r²SCAN", "starting_structure": "a calculated one from the Alexandria database"}, "ground_state": {"method": "r²SCAN", "program": "our DFT code", "energy_above_hull_meV_per_atom": 76, "magnetic_order": "none"}, "run_times": {"this_property": ["Our DFT code, r²SCAN single point with Bader charges (9 atoms, 539 k-points): 16 s on 4 vCPUs (AMD EPYC)."]}}